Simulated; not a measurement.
{"what": "the N 1s, In 3d and O 1s XPS lines at a defect", "defect": "a vacancy of O", "passivant": "2 N in place of 2 O beside it", "place": "1.3 Å into the amorphous In₂O₃ from interface 1, amorphous In₂O₃ under amorphous HfO₂", "stack": "amorphous HfO₂ on amorphous In₂O₃", "series": ["XPS lines: 2 N in place of 2 O beside it at the O vacancy of amorphous In₂O₃ in a stack of amorphous HfO₂ on amorphous In₂O₃, by its depth at interface 1, amorphous In₂O₃ under amorphous HfO₂"], "model": "The clean cell has 250 atoms and is 11.0 × 11.0 Å in the plane. It repeats 14 Å of amorphous In₂O₃ and 12 Å of amorphous HfO₂, with no vacuum. The periodic stack has 14 Å of amorphous In₂O₃ and 12 Å of amorphous HfO₂, with two abrupt interfaces and no hydrogen. Both glasses were melted and quenched together, with walls to keep their cations from mixing, on the learned potential NEP89, and then annealed on the learned potential PET-MAD, while a restraint kept the layers from polarising along the normal. This one was chosen from 8 that r²SCAN relaxed, by their energies, gaps, built-in fields and odd coordinations. r²SCAN aged it by keeping whichever of 420 local disturbances lowered it without ordering the glass further, and relaxed its atoms and its period at a fixed area. It is one model of many possible local structures.", "method": "XPS binding energies by ΔSCF in VASP 6.6.1, with plane waves to 420 eV and PAW potentials, in the screened hybrid HSE06, the meta-GGA r²SCAN and the GGA PBEsol, each self-consistent. A binding energy is the total energy with one core electron taken from one atom, less the ground state's, with the atoms held. The valence electrons relax about the hole. The hole is spherical and has no spin, and the other core electrons are frozen, so there are no multiplets, spin–orbit splittings, satellites or widths. The structures were relaxed beforehand in our DFT code's HSE06. The runs have the one k-point (¼, ¼, ¼). The electron leaves the cell, and the hole's periodic images are removed by this study's own solution of Komsa and Pasquarello's model, with the layers' calculated optical permittivities. That leaves a lone hole at its nearest interface, with the thick layer on each side going on for ever, and with any layer of under 8.5 Å between them as it is. No layer has free carriers. The defect has the lowest form that a search found near its site, from starts that were built by rule or proposed by learned potentials. It's named as it was built, and its bonds show what it became. Only a few of the added and near atoms have a hole. Most near ones were picked for a bond to an added atom or for the largest change of their potential in our DFT code, so they aren't typical. Each charge has the spin that a search for lower electronic states found in our DFT code, and keeps it with the hole. Of the charges that stayed at the defect, those given are up to three that HSE06 has lowest as the Fermi level crosses the upper half of the gap of amorphous In₂O₃, with the one at its top, and the neutral one of a bare O vacancy. None under −4 was tried, and those over +4 only for some impurities and added protons. The defect's own images are removed by that model too, with static permittivities, and its cell is lined up with the clean stack at the far atoms. The PAW files are Hf_sv_GW, In_d, N and O. VASP's warning from BRMIX comes once, as a charged cell's run starts from neutral atoms' densities, and is harmless there. Where mixing didn't settle, a run went on by direct minimisation, and any error from FEXCP is that first try's.", "known_errors": "Against measurements, this study's HSE06 values (r²SCAN's at metals) were off on average by 0.32 eV (28.4%) in 55 shifts of atoms at interfaces or defects (with the right sign in 50 of the 51 of 0.3 eV or more), 0.33 eV (12.1%) in 16 shifts between layers (with the right sign in 16 of the 16 of 0.3 eV or more) and 0.42 eV (42% of a typical shift of 1 eV) in 38 lines counted from another element's or from a metal's Fermi level. Our marks are 25% with nine right signs in ten for each of the first two groups, and 0.5 eV for the third. By those, the first misses. Without GeO₂'s values, whose miss led us to change Ge's PAW file, the first group was 0.29 eV (26.6%) off, and the first misses. 49 more measured values have no calculated one. A measured peak's assignment to a bonding is itself often inferred, and some were measured on another shell, as Ga's and Ge's 3d. Of the shifts in the first two groups, In's 2 were 0.20 eV (41%) off, too small; O's 12 were 0.50 eV (32.1%) off. As a test of the frozen core, HSE06's shifts between gas molecules were set against all-electron ΔSCF in PySCF: N 1s was, on average over 5 shifts, 0.07 eV (2%) off; In 3d was, in one shift, within 0.01 eV (1%); O 1s was, on average over 15 shifts, 0.02 eV (1%) off. In r²SCAN, a cell of twice the area moved six shifts in three clean stacks by up to 0.04 eV (4% of a shift of 1 eV), and a 4 × 4 mesh of k-points by up to 0.01. A shift between two layers includes this model's interface dipole. Its error can only be judged from the band offsets, which have the functional's own error too. Over this study's defects the size checks average 0.02, 0.03 and 0.07 eV at charges 0, ±1 and ±2 (about 9, 3 and 6% of the initial-state changes), though far-reaching forms have none. At ±3 and ±4, where few have one, the correction for the defect's images averages 0.4 eV (25%). No higher charge has one, so those are the least sure. ", "notes": ["With the defect in charge +6, the defect has rebonded, and left the site at which it was built; O90 lies 1.5 Å from its own site in the clean stack; O57 has moved onto the site of O91; 47 bonds beyond the defect's own atoms have formed or broken, so the changes include a rearrangement of the stack; the far atoms' levels scatter by up to 0.24 eV about the model of its charge (24% of a shift of 1 eV), so the correction and line-up that all its values share are less sure. ", "With the defect in charge +5, the defect has rebonded, and left the site at which it was built; O90 lies 1.5 Å from its own site in the clean stack; O57 has moved onto the site of O91; 48 bonds beyond the defect's own atoms have formed or broken, so the changes include a rearrangement of the stack; the far atoms' levels scatter by up to 0.23 eV about the model of its charge (23% of a shift of 1 eV), so the correction and line-up that all its values share are less sure.", "With the defect in charge +2, 10 bonds beyond the defect's own atoms have formed or broken, so the changes include a rearrangement of the stack.", "An unpaired electron splits the lines of the atoms that it lies on, and the values are of the mean.", "No value is given where it wasn't run, as r²SCAN's hole had drawn electrons into an empty level. That is so in HSE06 for N252 in charge +6 and N252 in charge +5.", "No value is given where the hole pulls an empty level under the filled ones, and draws electrons into it, which sudden photoemission need not do. That is so in r²SCAN and PBEsol for N252 in charge +6, O90 in charge +6 and N252 in charge +5."], "conventions": "A shift is positive where the binding energy is higher, and counts from a layer's mean line in the clean stack: In 3d and O 1s from that of the amorphous In₂O₃. A mean line is that of the layer's regular inner atoms, with their mean initial state and the mean screening of up to three of them. A shift's initial-state part is that of the core's Kohn–Sham level in the ground state, and its final-state part is the rest, which comes from how the hole is screened. Each binding energy is calculated as a difference from the same line in a gas, and put on an absolute scale by the measured N 1s at 405.56 eV in NH₃ (as given in Huang, J. Chem. Theory Comput., 20, 7990, 2024) and O 1s at 539.9 eV in H₂O (as given in Huang, J. Chem. Theory Comput., 20, 7990, 2024). A shift uses no measured value. The valence edge of amorphous In₂O₃ is its bulk's, at the layer's middle in the clean stack, in each functional's own bands, and a crystal's includes spin–orbit coupling. Its distance from this cell's last filled level is our DFT code's, with r²SCAN's for PBEsol. A measurement from the Fermi level is higher by that level's height over the edge. An IAO charge is an atom's charge in our DFT code's intrinsic atomic orbitals, in HSE06, without the hole. Atoms keep their numbers in the clean stack. A depth counts from the plane that divides two layers, which an interface's own atoms can lie on either side of. Interface 1 is amorphous In₂O₃ under amorphous HfO₂. Interface 2 is amorphous In₂O₃ over amorphous HfO₂. Added atoms follow the last. A change is an atom's binding energy with the defect, less its own in the clean stack. Places in Å count from the defect's centre, with z across the layers. In the model of the images the defect is three Gaussian charges of either sign, at that centre and 4 Å above and below it, which add up to its own and are fitted to the far atoms' levels.", "mean_lines_of_the_clean_stack": [{"line": "In 3d", "layer": "amorphous In₂O₃", "inner_atoms": 30, "of_which_a_hole_counts_in_the_mean": 3, "shift_eV": "the zero", "In 3d binding energy from the valence edge of amorphous In₂O₃, less that of gaseous InCl₃ from the vacuum, eV": {"HSE06": -11.24, "r²SCAN": -10.57, "PBEsol": -10.33}, "standard_deviation_of_their_initial_state_shifts_in_PBEsol_eV": 0.19, "slope_of_the_layer's_initial_state_shifts_along_z_in_PBEsol_eV_per_nm": -0.18, "part of the line that is screening by the other layers, in the continuum model, eV": 0.0}, {"line": "O 1s", "layer": "amorphous In₂O₃", "inner_atoms": 43, "of_which_a_hole_counts_in_the_mean": 3, "shift_eV": "the zero", "O 1s binding energy from the valence edge of amorphous In₂O₃, eV": {"HSE06": 527.44, "r²SCAN": 528.15, "PBEsol": 528.51}, "standard_deviation_of_their_initial_state_shifts_in_PBEsol_eV": 0.33, "slope_of_the_layer's_initial_state_shifts_along_z_in_PBEsol_eV_per_nm": -0.18, "part of the line that is screening by the other layers, in the continuum model, eV": 0.0}, {"line": "O 1s", "layer": "amorphous HfO₂", "inner_atoms": 40, "of_which_a_hole_counts_in_the_mean": 3, "shift_eV": {"HSE06": 0.18, "r²SCAN": 0.19, "PBEsol": 0.23}, "O 1s binding energy from the valence edge of amorphous In₂O₃, eV": {"HSE06": 527.63, "r²SCAN": 528.35, "PBEsol": 528.74}, "standard_deviation_of_their_initial_state_shifts_in_PBEsol_eV": 0.23, "slope_of_the_layer's_initial_state_shifts_along_z_in_PBEsol_eV_per_nm": 0.0, "part of the line that is screening by the other layers, in the continuum model, eV": 0.0}], "the_same_atoms_in_the_clean_stack": [{"atom": "In1", "place": "3.0 Å into the amorphous In₂O₃ from interface 1", "bonds_angstrom": {"O57": 2.046, "O90": 2.169, "O70": 2.198, "O91": 2.244, "O225": 2.307, "O115": 2.365}, "iao_charge": 1.2, "In 3d shift, eV": {"HSE06": -0.13, "r²SCAN": -0.12, "PBEsol": -0.13}, "parts_of_PBEsol's_shift_eV": {"initial_state": -0.09, "final_state": -0.04}}, {"atom": "O90", "place": "1.4 Å into the amorphous In₂O₃ from interface 1", "bonds_angstrom": {"In1": 2.169, "In38": 2.194, "In13": 2.266, "Hf146": 2.31}, "iao_charge": -0.81, "O 1s shift, eV": {"HSE06": 0.45, "r²SCAN": 0.42, "PBEsol": 0.4}, "parts_of_PBEsol's_shift_eV": {"initial_state": 0.46, "final_state": -0.06}}], "with_the_defect": [{"charge": "+6", "net_spin_moment_mu_B": 0, "Fermi levels at which our DFT code's HSE06 has it lowest of the charges that stayed at the defect, in eV over the valence edge of amorphous In₂O₃ where that layer comes nearest, in a gap of 2.04 eV": [0.0], "place": "0.7 Å into the amorphous In₂O₃ from interface 1", "new_bonds_angstrom": {"In1–O79": 2.19, "In1–O97": 2.14, "In2–O216": 2.31, "In4–O122": 2.29, "In6–O100": 2.3, "In10–O228": 2.46, "In13–O174": 2.27, "In13–N251": 2.08, "In16–O74": 2.46, "In17–O57": 2.11, "In17–O97": 2.31, "In20–O66": 2.35, "In20–O125": 2.11, "In21–O97": 2.43, "In22–O75": 2.23, "In22–O240": 2.36, "In28–O92": 2.27, "In28–O248": 2.17, "In38–O202": 2.18, "In40–O176": 2.4, "In46–O125": 2.2, "In48–O122": 2.12, "In51–O61": 2.3, "O57–Hf146": 2.15, "O90–N252": 1.22, "Hf138–O215": 2.61, "Hf139–O250": 2.36, "Hf146–N251": 2.06, "Hf146–N252": 2.29, "Hf152–O175": 2.42, "Hf153–N251": 2.18, "Hf156–O225": 2.5, "Hf162–O219": 2.55, "Hf169–O218": 2.73, "O225–N252": 1.24}, "broken_bonds_angstrom": {"In1–O90": 2.67, "In1–O225": 3.67, "In2–O79": 4.06, "In8–O57": 3.93, "In10–O176": 3.14, "In13–O90": 4.33, "In19–O125": 4.29, "In20–O97": 3.35, "In22–O122": 3.25, "In24–O61": 3.42, "In27–O125": 3.57, "In28–O67": 3.56, "In28–O122": 4.13, "In32–O58": 3.05, "In36–O209": 3.9, "In39–O97": 4.81, "In46–O57": 4.36, "In46–O225": 4.46, "In48–O97": 4.14, "In51–O83": 2.63, "O56–Hf131": 3.54, "O90–Hf146": 3.12, "O129–Hf131": 3.07, "Hf139–O224": 3.28, "Hf157–O181": 2.98, "Hf169–O183": 3.14}, "atoms_with_a_hole": [{"atom": "N251", "which": "added", "place": "0.1 Å into the amorphous In₂O₃ from interface 1", "bonds_angstrom": {"In18": 2.044, "Hf146": 2.058, "In13": 2.084, "Hf153": 2.181}, "iao_charge": -0.91, "N 1s binding energy from the valence edge of amorphous In₂O₃, eV": {"HSE06": 394.17, "r²SCAN": 394.72, "PBEsol": 395.28}}, {"atom": "N252", "which": "added", "place": "0.7 Å into the amorphous In₂O₃ from interface 1", "bonds_angstrom": {"O90": 1.222, "O225": 1.244, "Hf146": 2.291}, "bond_angles_degrees": [116, 117, 123], "iao_charge": 0.37}, {"atom": "In1", "which": "2.9 Å from the defect's centre", "place": "3.5 Å into the amorphous In₂O₃ from interface 1", "bonds_angstrom": {"O70": 2.118, "O97": 2.144, "O79": 2.19, "O57": 2.258, "O115": 2.311}, "iao_charge": 1.26, "In 3d shift, eV": {"HSE06": 1.55, "r²SCAN": 1.48}, "parts_of_PBEsol's_shift_eV": {"initial_state": 1.5, "final_state": -0.14}, "change_eV": {"r²SCAN": 1.6, "PBEsol": 1.49}, "parts_of_PBEsol's_change_eV": {"initial_state": 1.6, "final_state": -0.11}}, {"atom": "O90", "which": "bonded to the added N", "place": "1.6 Å into the amorphous In₂O₃ from interface 1", "bonds_angstrom": {"N252": 1.222, "In38": 2.386}, "bond_angles_degrees": [114], "iao_charge": -0.31, "O 1s shift, eV": {"HSE06": 4.06}, "change_eV": {"HSE06": 3.61}}], "near_atoms_angstrom": {"O57": [-0.16, 0.73, -0.76], "Hf146": [0.14, -0.27, 1.12], "N251": [-1.59, -1.23, 0.55], "N252": [2.06, 0.32, 0.01], "O56": [1.04, -2.11, 0.77], "O106": [-1.05, 0.92, 2.21], "O90": [2.49, -0.31, -0.94], "In18": [-2.55, -0.4, -1.05], "O225": [2.38, 1.52, 0.09], "In1": [0.61, 0.09, -2.79], "In17": [0.37, 2.77, -0.67], "In13": [-0.69, -3.06, 0.11], "O97": [1.63, 1.93, -2.41], "Hf153": [-2.86, -0.47, 2.15], "O116": [-3.53, 0.88, 0.72], "O112": [-2.89, 1.27, -2.2], "O177": [-1.48, -1.87, 3.12], "O102": [-1.38, 3.8, -0.18], "O55": [3.68, 1.16, 2.39], "O68": [-3.85, -2.36, 1.74], "O89": [4.94, 0.87, -0.42]}, "PBEsol's initial-state changes of the near atoms' lines, with no hole, eV": {"O57 1s": 1.82, "Hf146 4f": 0.79, "O56 1s": 0.43, "O106 1s": 0.73, "O90 1s": 2.55, "In18 3d": 1.17, "O225 1s": 3.59, "In1 3d": 1.6, "In17 3d": 1.23, "In13 3d": 0.33, "O97 1s": 0.87, "Hf153 4f": 0.71, "O116 1s": 0.97, "O112 1s": 1.11, "O177 1s": 0.93, "O102 1s": 0.77, "O55 1s": 0.72, "O68 1s": 0.73, "O89 1s": 0.65}}, {"charge": "+5", "net_spin_moment_mu_B": 1, "hirshfeld_spins_in_dft's_HSE06": {"O90": 0.14, "O225": 0.14, "N252": 0.52}, "place": "0.7 Å into the amorphous In₂O₃ from interface 1", "new_bonds_angstrom": {"In1–O79": 2.22, "In1–O97": 2.11, "In2–O216": 2.38, "In4–O122": 2.25, "In6–O100": 2.3, "In10–O228": 2.44, "In13–O174": 2.27, "In13–N251": 2.08, "In16–O74": 2.42, "In17–O57": 2.13, "In17–O97": 2.35, "In18–N251": 2.05, "In20–O125": 2.11, "In21–O97": 2.27, "In22–O75": 2.21, "In22–O240": 2.35, "In28–O92": 2.26, "In28–O248": 2.17, "In29–O116": 2.47, "In38–O202": 2.27, "In40–O176": 2.38, "In46–O125": 2.22, "In48–O122": 2.11, "In51–O61": 2.26, "O57–Hf146": 2.18, "O90–N252": 1.31, "Hf138–O215": 2.64, "Hf139–O250": 2.38, "Hf146–N251": 2.08, "Hf146–N252": 2.21, "Hf152–O175": 2.43, "Hf153–N251": 2.16, "Hf156–O225": 2.35, "Hf162–O219": 2.53, "Hf169–O218": 2.71, "O225–N252": 1.33}, "broken_bonds_angstrom": {"In1–O115": 2.78, "In1–O225": 3.49, "In2–O79": 4.16, "In8–O57": 3.76, "In10–O176": 3.17, "In13–O90": 4.41, "In19–O125": 4.29, "In20–O97": 3.32, "In22–O122": 3.35, "In24–O61": 3.4, "In27–O125": 3.57, "In28–O67": 3.57, "In28–O122": 4.23, "In32–O58": 3.07, "In36–O209": 3.88, "In39–O97": 4.74, "In45–O223": 3.0, "In46–O57": 4.37, "In46–O225": 4.44, "In48–O97": 4.08, "In51–O83": 2.71, "O56–Hf131": 3.54, "O90–Hf146": 3.08, "O129–Hf131": 3.02, "Hf139–O224": 3.24, "Hf157–O181": 3.02, "Hf169–O183": 3.13}, "atoms_with_a_hole": [{"atom": "N251", "which": "added", "place": "0.2 Å into the amorphous In₂O₃ from interface 1", "bonds_angstrom": {"In18": 2.046, "In13": 2.075, "Hf146": 2.08, "Hf153": 2.163}, "iao_charge": -0.92, "N 1s binding energy from the valence edge of amorphous In₂O₃, eV": {"HSE06": 393.97, "r²SCAN": 394.53, "PBEsol": 395.09}}, {"atom": "N252", "which": "added", "place": "0.6 Å into the amorphous In₂O₃ from interface 1", "bonds_angstrom": {"O90": 1.31, "O225": 1.333, "Hf146": 2.206}, "bond_angles_degrees": [109, 114, 120], "iao_charge": 0.16}, {"atom": "In1", "which": "2.8 Å from the defect's centre", "place": "3.4 Å into the amorphous In₂O₃ from interface 1", "bonds_angstrom": {"O97": 2.109, "O70": 2.136, "O57": 2.178, "O79": 2.216, "O90": 2.337}, "iao_charge": 1.26, "In 3d shift, eV": {"HSE06": 1.15, "r²SCAN": 1.04, "PBEsol": 0.9}, "parts_of_PBEsol's_shift_eV": {"initial_state": 1.14, "final_state": -0.24}, "change_eV": {"HSE06": 1.28, "r²SCAN": 1.16, "PBEsol": 1.02}, "parts_of_PBEsol's_change_eV": {"initial_state": 1.23, "final_state": -0.21}}, {"atom": "O90", "which": "bonded to the added N", "place": "1.7 Å into the amorphous In₂O₃ from interface 1", "bonds_angstrom": {"N252": 1.31, "In38": 2.258, "In1": 2.337}, "bond_angles_degrees": [105, 112, 143], "iao_charge": -0.43, "O 1s shift, eV": {"HSE06": 2.72, "r²SCAN": 2.69, "PBEsol": 2.58}, "parts_of_PBEsol's_shift_eV": {"initial_state": 2.17, "final_state": 0.41}, "change_eV": {"HSE06": 2.27, "r²SCAN": 2.27, "PBEsol": 2.18}, "parts_of_PBEsol's_change_eV": {"initial_state": 1.71, "final_state": 0.47}}], "near_atoms_angstrom": {"Hf146": [0.17, -0.25, 1.02], "O57": [-0.22, 0.73, -0.89], "N251": [-1.6, -1.21, 0.51], "N252": [2.09, 0.3, 0.08], "O56": [1.0, -2.12, 0.71], "O106": [-1.03, 0.93, 2.16], "O90": [2.43, -0.23, -1.06], "O225": [2.21, 1.63, 0.12], "In1": [0.82, 0.14, -2.71], "In17": [0.39, 2.76, -0.68], "In18": [-2.64, -0.45, -1.09], "In13": [-0.75, -3.06, 0.08], "Hf153": [-2.86, -0.47, 2.11], "O116": [-3.55, 0.89, 0.69], "O112": [-2.94, 1.25, -2.21], "O177": [-1.52, -1.88, 3.1], "O102": [-1.39, 3.75, -0.21], "O55": [3.68, 1.14, 2.36], "In38": [4.5, -1.08, -0.73], "O68": [-3.87, -2.36, 1.72], "O89": [4.9, 0.87, -0.44]}, "PBEsol's initial-state changes of the near atoms' lines, with no hole, eV": {"Hf146 4f": 0.61, "O57 1s": 1.47, "O56 1s": 0.25, "O106 1s": 0.58, "O90 1s": 1.71, "O225 1s": 2.63, "In1 3d": 1.23, "In17 3d": 0.92, "In18 3d": 0.91, "In13 3d": 0.15, "Hf153 4f": 0.59, "O116 1s": 0.83, "O112 1s": 0.89, "O177 1s": 0.78, "O102 1s": 0.55, "O55 1s": 0.61, "In38 3d": 0.22, "O68 1s": 0.64, "O89 1s": 0.48}}, {"charge": "+2", "net_spin_moment_mu_B": 0, "place": "0.6 Å into the amorphous In₂O₃ from interface 1", "new_bonds_angstrom": {"In2–O216": 2.27, "In8–O64": 2.19, "In13–O174": 2.33, "In13–N251": 2.11, "In17–O57": 2.32, "In17–N252": 2.08, "In18–N251": 2.08, "In29–O116": 2.47, "In35–O101": 2.46, "In38–O225": 2.19, "Hf139–O250": 2.75, "Hf146–N251": 2.12, "Hf146–N252": 2.16, "Hf153–N251": 2.2, "Hf156–N252": 2.52, "O225–N252": 1.46}, "broken_bonds_angstrom": {"In1–O225": 2.67, "In2–O79": 3.2, "In8–O239": 3.1, "In17–O225": 2.74, "In46–O225": 3.81}, "atoms_with_a_hole": [{"atom": "N251", "which": "added", "place": "0.3 Å into the amorphous In₂O₃ from interface 1", "bonds_angstrom": {"In18": 2.084, "In13": 2.107, "Hf146": 2.117, "Hf153": 2.202}, "iao_charge": -0.94, "N 1s binding energy from the valence edge of amorphous In₂O₃, eV": {"HSE06": 393.72, "r²SCAN": 394.29, "PBEsol": 394.83}}, {"atom": "N252", "which": "added", "place": "0.4 Å into the amorphous In₂O₃ from interface 1", "bonds_angstrom": {"O225": 1.457, "In17": 2.077, "Hf146": 2.161, "Hf156": 2.521}, "iao_charge": -0.57, "N 1s binding energy from the valence edge of amorphous In₂O₃, eV": {"HSE06": 395.81, "r²SCAN": 396.41, "PBEsol": 396.85}}, {"atom": "In1", "which": "2.6 Å from the defect's centre", "place": "3.0 Å into the amorphous In₂O₃ from interface 1", "bonds_angstrom": {"O90": 2.063, "O57": 2.081, "O70": 2.098, "O115": 2.175}, "iao_charge": 1.21, "In 3d shift, eV": {"HSE06": 0.72, "r²SCAN": 0.68, "PBEsol": 0.64}, "parts_of_PBEsol's_shift_eV": {"initial_state": 0.73, "final_state": -0.09}, "change_eV": {"HSE06": 0.85, "r²SCAN": 0.8, "PBEsol": 0.76}, "parts_of_PBEsol's_change_eV": {"initial_state": 0.82, "final_state": -0.06}}, {"atom": "O90", "which": "2.3 Å from the defect's centre", "place": "1.2 Å into the amorphous In₂O₃ from interface 1", "bonds_angstrom": {"In1": 2.063, "Hf146": 2.214, "In38": 2.321}, "bond_angles_degrees": [101, 104, 111], "iao_charge": -0.81, "O 1s shift, eV": {"HSE06": 0.43, "r²SCAN": 0.4, "PBEsol": 0.4}, "parts_of_PBEsol's_shift_eV": {"initial_state": 0.5, "final_state": -0.1}, "change_eV": {"HSE06": -0.02, "r²SCAN": -0.02, "PBEsol": 0.0}, "parts_of_PBEsol's_change_eV": {"initial_state": 0.05, "final_state": -0.05}}], "near_atoms_angstrom": {"Hf146": [0.58, -0.68, 1.17], "N251": [-1.25, -1.38, 0.36], "N252": [1.68, 0.93, 0.25], "O106": [-0.77, 0.59, 2.06], "O90": [1.42, -1.71, -0.6], "In17": [0.29, 2.29, -0.47], "In1": [0.75, -0.82, -2.34], "O57": [0.1, 1.15, -2.47], "O225": [2.46, 0.7, -0.97], "In18": [-2.57, -0.82, -1.15], "In13": [-0.43, -3.3, 0.09], "O56": [0.86, -2.75, 1.75], "Hf153": [-2.64, -0.9, 2.0], "O115": [-1.28, -1.4, -2.87], "O116": [-3.37, 0.49, 0.64], "O112": [-2.78, 0.97, -2.18], "O203": [0.98, 3.26, 1.39], "In38": [3.65, -1.09, -0.59], "O177": [-1.47, -2.27, 3.05], "Hf156": [2.7, 2.4, 2.02], "O55": [3.81, 0.69, 2.33]}, "PBEsol's initial-state changes of the near atoms' lines, with no hole, eV": {"Hf146 4f": 0.1, "O106 1s": 0.15, "O90 1s": 0.05, "In17 3d": 0.67, "In1 3d": 0.82, "O57 1s": 1.26, "O225 1s": 1.81, "In18 3d": 0.57, "In13 3d": -0.01, "O56 1s": 0.06, "Hf153 4f": 0.22, "O115 1s": 0.44, "O116 1s": 0.35, "O112 1s": 0.68, "O203 1s": 0.07, "In38 3d": -0.05, "O177 1s": 0.28, "Hf156 4f": 0.28, "O55 1s": 0.33}}], "agreement_of_the_functionals_on_the_changes": {"margin": 0.1, "all methods": {"on_each_atom's_sign": {"agree": 4, "disagree": 0, "too_close_to_tell": 1}, "on_each_pair's_order": {"agree": 10, "disagree": 0}}, "r²SCAN against HSE06": {"on_each_atom's_sign": {"agree": 4, "disagree": 0, "too_close_to_tell": 1}, "on_each_pair's_order": {"agree": 10, "disagree": 0}, "mean_difference": -0.048, "mean_absolute_difference_as_percent_of_the_mean_size": 3.9, "mean_absolute_difference_in_changes_between_atoms_as_percent_of_their_mean_size": 5.7}, "PBEsol against HSE06": {"on_each_atom's_sign": {"agree": 4, "disagree": 0, "too_close_to_tell": 1}, "on_each_pair's_order": {"agree": 10, "disagree": 0}, "mean_difference": -0.12, "mean_absolute_difference_as_percent_of_the_mean_size": 10.5, "mean_absolute_difference_in_changes_between_atoms_as_percent_of_their_mean_size": 12.0}}, "median minutes for one hole on 32 CPUs, with each functional starting from the last one's orbitals": {"PBEsol": 7.6, "r²SCAN": 6.9, "HSE06": 54.4}, "run_times": ["single points of the ground state in VASP, in PBEsol, then r²SCAN, then HSE06, 4 runs (249 to 250 atoms): 4,562 to 10,126 s each on 32 vCPUs (AMD EPYC, Intel Xeon).", "single points with a core hole in VASP, in PBEsol, then r²SCAN, then HSE06, 21 runs (249 to 250 atoms): 2,923 to 10,354 s each on 32 vCPUs (AMD EPYC, Intel Xeon).", "single points with a core hole in VASP, in PBEsol, then r²SCAN, 3 runs (249 atoms): 4,656 to 7,940 s each on 32 vCPUs (AMD EPYC, Intel Xeon)."]}